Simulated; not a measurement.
{"formula": "Zr4InSnN2", "space_group": "P-6m2", "property": "Bader charges", "method": {"name": "r²SCAN, with Bader's analysis of the density", "program": "our DFT code", "known_error": "In our tests on over 100 crystals, our DFT code's and VASP's mean charges of an element differed by 0.01 e in the median, and by about 0.3 e at most, in perchlorates, where our DFT code's match a calculation with all the electrons."}, "notes": ["A Bader charge is not an oxidation state: in a salt it's usually smaller, and in an alloy it also counts how the atoms share the space.", "Our own script averages the atoms' charges, and gives any maximum of the density on a bond between two like atoms of a non-metal or metalloid to those atoms.", "Electrons between the atoms, as in an electride, count as an atom's unless the density has a maximum there.", "The values leave out spin–orbit coupling."], "structure": {"cell": {"a": 3.297, "c": 14.766}, "sites": [["Zr", "2g", 0, 0, 0.3379], ["Zr", "2h", "1/3", "2/3", 0.1679], ["In", "1a", 0, 0, 0], ["Sn", "1d", "1/3", "2/3", 0.5], ["N", "2i", "2/3", "1/3", 0.2508]], "relaxed_in": "r²SCAN", "starting_structure": "a calculated one from the Open Quantum Materials Database"}, "values": {"mean_charges_e": {"Zr": 1.49, "In": -0.97, "Sn": -1.03, "N": -1.98}, "mean_basin_volumes_Å3": {"Zr": 14.7, "In": 27.6, "Sn": 27.2, "N": 12.7}}, "ground_state": {"method": "r²SCAN", "program": "our DFT code", "energy_above_hull_meV_per_atom": 43, "magnetic_order": "none"}, "run_times": {"this_property": ["Our DFT code, r²SCAN single point with Bader charges (8 atoms, 900 k-points): 32 s on 4 vCPUs (AMD EPYC)."]}}